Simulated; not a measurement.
{"formula": "Bi2Se3", "space_group": "R-3m", "property": "a dopant's or impurity's charge states, levels and formation energy", "of": {"defect": "interstitial Si"}, "series": ["Guests between the atoms in Bi2Se3 (R-3m)", "Si between the atoms in different crystals"], "results": {"r²SCAN+rVV10": {"method": {"name": "r²SCAN+rVV10 supercell at one k-point, searched from several starting structures in PBEsol, corrected for its size, and set against HSE06's band edges, with the energies of the states that are stable or nearly so from a larger supercell of 95 atoms at four k-points", "program": "VASP 6.6.1 for the supercells and the alignment of the band edges, and our DFT code for the host's permittivities, gap in HSE06 and competing phases, with our own scripts for the search, the relaxations and the size correction", "known_error": "As it's run here, against 10 measured levels of interstitials (all in Si or Ge), this method was 0.08 eV off on average, or 7% of the gap (18% at worst), where guessing mid-gap is 27% off. Any that it didn't find in the gap (2) count as at its edge. That passed our mark. For impurities of all sorts it missed our pass mark in Ge, since it lacked over a fifth of the levels and it often mistook the change from one guest to another: 29 levels were 24% of the gap off on average, and mostly too high. The tests of the method as it's run here weren't blind: the calculation, and our rules for which values count, were refined after results on those cases had been seen, though nothing was fitted to them. Formation energies were checked only for 8 interstitial 3d metals in Si, and were 0.43 eV (16%) from measured ones on average, and mostly too low.", "formation_energies": "They are VASP's, all lowered by 0.08 eV, which is our DFT code's difference from it on single points at a charge of +4, each with its own elements. That is because VASP's PAW files here are lighter."}, "values": {"host_band_gap_in_HSE06_eV": 0.81, "stable_charges": [4, 2, 1, 0], "transition_levels": [{"charges": "+4/+2", "above_valence_band_eV": 0.55, "below_conduction_band_eV": 0.26}, {"charges": "+2/+1", "rests_on": "a hydrogen-like model with r²SCAN's band mass", "above_valence_band_eV": 0.8, "below_conduction_band_eV": 0.0, "kind": "shallow donor"}, {"charges": "+1/0", "rests_on": "a hydrogen-like model with r²SCAN's band mass", "above_valence_band_eV": 0.81, "below_conduction_band_eV": 0.0, "kind": "shallow donor"}], "formation_energy_with_fermi_level_at_valence_band_top_eV": {"+4": -1.29, "+2": -0.19, "+1": 0.61, "0": 1.42}, "formation_energy_with_fermi_level_in_mid_gap_eV": 0.32, "growth_for_these_energies": {"favours_the_defect": "most", "chemical_potentials_from_elements_at_0_K_eV": {"Si": -0.19}, "in_equilibrium_with": ["elemental Bi", "solid BiSiSe₃ (structure by analogy)"]}}, "bader_charges": {"method": "Bader's partition of r²SCAN+rVV10's density in our DFT code, on VASP's structures and spins, in units of e. They are usually much smaller than formal charges.", "by_the_cell's_charge": {"+4": {"guest": 2.25, "nearest_neighbours": [{"element": "Se", "count": 4, "mean_charge": -0.92, "in_the_perfect_crystal": -0.66}]}, "+2": {"guest": 1.45, "nearest_neighbours": [{"element": "Bi", "count": 1, "mean_charge": 0.95, "in_the_perfect_crystal": 1.11}, {"element": "Se", "count": 3, "mean_charge": -1.02, "in_the_perfect_crystal": -0.9}]}}}, "second_code": {"method": "Our DFT code repeated the stable states in r²SCAN+rVV10 as single points on VASP's structures and spins, with its own PAW files and its own energies of the elements. It then searched each for a lower electronic state, with the spin free and the atoms held. The structures, the band edges, any change in a larger supercell and any hydrogen-like estimate are taken from the first calculation, so those aren't checked.", "levels_above_valence_band": {"(+4/+2)": {"VASP_eV": 0.55, "dft_eV": 0.55, "difference_as_percent_of_the_gap": 0.1}}, "formation_energy_from_the_elements_in_mid_gap": {"VASP_eV": 0.21, "dft_eV": 0.13, "difference_as_percent": -37.7}, "search_by_charge": {"+4": "It found no state more than 0.05 eV lower.", "+2": "It found no state more than 0.05 eV lower."}}}, "HSE06": {"method": {"name": "HSE06 supercell at one k-point, with the atoms relaxed from where r²SCAN+rVV10 left them after a search in PBEsol, and corrected for its size, with r²SCAN+rVV10's changes of energy in a larger supercell of 95 atoms at four k-points", "program": "Our DFT code, after the semilocal runs in VASP 6.6.1, with our own scripts for the search, the relaxations and the size correction", "known_error": "As it's run here, against 9 measured levels of interstitials (all in Si or Ge), this method was 0.13 eV off on average, or 12% of the gap (28% at worst), where guessing mid-gap is 26% off. Any that it didn't find in the gap (2) count as at its edge. That missed our pass mark, since it lacked over a fifth of the levels. It gave no value for 1 more. For impurities of all sorts it missed our pass mark in Ge, since it lacked over a fifth of the levels and it often mistook the change from one guest to another: 30 levels were 24% of the gap off on average, and mostly too high. The tests of the method as it's run here weren't blind: the calculation, and our rules for which values count, were refined after results on those cases had been seen, though nothing was fitted to them."}, "values": {"host_band_gap_eV": 0.84, "stable_charges": [4, 2, 1, 0], "transition_levels": [{"charges": "+4/+2", "above_valence_band_eV": 0.67, "below_conduction_band_eV": 0.17}, {"charges": "+2/+1", "rests_on": "a hydrogen-like model with r²SCAN's band mass", "above_valence_band_eV": 0.84, "below_conduction_band_eV": 0.0, "kind": "shallow donor"}, {"charges": "+1/0", "rests_on": "a hydrogen-like model with r²SCAN's band mass", "above_valence_band_eV": 0.84, "below_conduction_band_eV": 0.0, "kind": "shallow donor"}]}}, "DD-RSH-CAM": {"method": {"name": "DD-RSH-CAM supercell at one k-point, with the atoms relaxed from where r²SCAN+rVV10 left them after a search in PBEsol, and corrected for its size, with r²SCAN+rVV10's changes of energy in a larger supercell of 95 atoms at four k-points", "program": "Our DFT code, after the semilocal runs in VASP 6.6.1, with our own scripts for the search, the relaxations and the size correction", "known_error": "As it's run here, against 9 measured levels of interstitials (all in Si or Ge), this method was 0.23 eV off on average, or 20% of the gap (54% at worst), and mostly too high, where guessing mid-gap is 26% off. Any that it didn't find in the gap (2) count as at its edge. That missed our pass mark, since it lacked over a fifth of the levels. It gave no value for 1 more. For impurities of all sorts it missed our pass mark in Ge, since it lacked over a fifth of the levels and it often mistook the change from one guest to another: 30 levels were 23% of the gap off on average, and mostly too high. The tests of the method as it's run here weren't blind: the calculation, and our rules for which values count, were refined after results on those cases had been seen, though nothing was fitted to them."}, "values": {"host_band_gap_eV": 0.75, "stable_charges": [4, 2, 1, 0], "transition_levels": [{"charges": "+4/+2", "above_valence_band_eV": 0.57, "below_conduction_band_eV": 0.18}, {"charges": "+2/+1", "rests_on": "a hydrogen-like model with r²SCAN's band mass", "above_valence_band_eV": 0.75, "below_conduction_band_eV": 0.0, "kind": "shallow donor"}, {"charges": "+1/0", "rests_on": "a hydrogen-like model with r²SCAN's band mass", "above_valence_band_eV": 0.75, "below_conduction_band_eV": 0.0, "kind": "shallow donor"}]}}}, "agreement": "The functionals r²SCAN+rVV10, HSE06 and DD-RSH-CAM agree that this defect can turn positive (a donor level), and that it is stable at a charge of +4, +2, +1 and 0. A level counts here however deep it is, and needn't dope the crystal. Of the levels that can be compared, (+4/+2) differs most: r²SCAN+rVV10, HSE06 and DD-RSH-CAM put it 68%, 80% and 76% of the way up their gaps, and differ by 12% of the gap. These results aren't independent: the hybrids start from r²SCAN+rVV10's structures and spins, or from each other's, and try no other charge, and r²SCAN+rVV10 takes HSE06's band edges.", "formation_energy_from_the_elements_in_mid_gap": {"about": "The guest comes from its element at 0 K, and any atom that it replaces returns to its own, so no compound limits their chemical potentials. The Fermi level is in the middle of HSE06's gap, and each method has its own lowest charge there. The elements have r²SCAN's structures and magnetic orders in each method, but for weak moments and moves worth under 0.05 eV, and any change that r²SCAN found in a larger supercell is added in each. Unless it's noted otherwise, the r²SCAN and rev-vdW-DF2 values are VASP's, shifted by our DFT code's difference from it on single points in r²SCAN. The HSE06 value comes from the same code and supercells as its levels, with no dispersion forces. The rev-vdW-DF2 value comes from single points in VASP on r²SCAN's structures and spins, at each charge within 0.5 eV of the lowest in r²SCAN. HSE06's and rev-vdW-DF2's formation energies haven't been checked against measurements.", "r²SCAN+rVV10": {"program": "VASP, shifted towards our DFT code", "charge": 4, "energy_eV": 0.13}, "HSE06": {"program": "our DFT code", "charge": 4, "energy_eV": -0.24, "by_charge_with_fermi_level_at_valence_band_top_eV": {"+4": -1.91, "+2": -0.57}}, "rev-vdW-DF2": {"program": "VASP, shifted towards our DFT code", "charge": 4, "energy_eV": 0.21}, "agreement": {"on_the_sign": "they disagree", "spread_eV": 0.45, "spread_as_percent_of_the_mean_size": 233}}, "explaining_quantities": {"about": "These are for the first supercell, and the charges that came out stable, except those whose energy is only an estimate. Each functional relaxes from the last one's structure, and stops once it's predicted to gain under 8 meV more (16 in r²SCAN, after its first step), so distances may be a few hundredths of an Å off its own minimum, or still the last one's. One k-point can split bonds that should be equal, by as much as 6% for a soft centre in a narrow gap, and so a splitting of that size doesn't show a real distortion. A guest's move off its site may be false too. Orbitals are Kohn–Sham ones at the supercell's one k-point, which misses the band edges, and count from that functional's own valence-band top with no correction for the cell's charge, so they aren't transition levels. The nearest atoms needn't all be bonded.", "host_band_edges_on_r²SCAN+rVV10's_structure_with_the_mean_potentials_aligned": {"r²SCAN+rVV10": {"valence_band_top_eV": 0.0, "conduction_band_bottom_eV": 0.59}, "HSE06": {"valence_band_top_eV": -0.17, "conduction_band_bottom_eV": 0.64}}, "host_static_permittivity_in_r²SCAN_principal_values": [14.5, 81.7, 81.7], "r²SCAN+rVV10": {"moments_and_shares": "within VASP's atomic spheres", "by_charge": {"+4": {"nearest_atoms_Å": {"Se": [2.27, 2.27, 2.29, 2.29]}, "largest_move_of_a_host_atom_Å": 0.26, "the_cell's_moment_μB": 0, "highest_filled_orbital": {"eV": -0.32, "percent_on_the_guest": 0}, "lowest_empty_orbital": {"eV": 1.08, "percent_on_the_guest": 4}}, "+2": {"nearest_atoms_Å": {"Se": [2.32, 2.32, 2.33], "Bi": [2.72]}, "largest_move_of_a_host_atom_Å": 1.78, "the_cell's_moment_μB": 0, "highest_filled_orbital": {"eV": -0.22, "percent_on_the_guest": 0}, "lowest_empty_orbital": {"eV": 1.15, "percent_on_the_guest": 1}}}}, "HSE06": {"moments_and_shares": "Hirshfeld's and Voronoi's, in our DFT code", "by_charge": {"+4": {"nearest_atoms_Å": {"Se": [2.25, 2.26, 2.27, 2.28]}, "largest_move_of_a_host_atom_Å": 0.27, "the_cell's_moment_μB": 0, "highest_filled_orbital": {"eV": -0.31, "percent_on_the_guest": 0}, "lowest_empty_orbital": {"eV": 1.43, "percent_on_the_guest": 1}}, "+2": {"nearest_atoms_Å": {"Se": [2.31, 2.31, 2.32], "Bi": [2.71]}, "largest_move_of_a_host_atom_Å": 1.77, "the_cell's_moment_μB": 0, "highest_filled_orbital": {"eV": -0.22, "percent_on_the_guest": 1}, "lowest_empty_orbital": {"eV": 1.45, "percent_on_the_guest": 1}}}}, "DD-RSH-CAM": {"moments_and_shares": "Hirshfeld's and Voronoi's, in our DFT code", "by_charge": {"+4": {"nearest_atoms_Å": {"Se": [2.26, 2.27, 2.28, 2.29]}, "largest_move_of_a_host_atom_Å": 0.26, "the_cell's_moment_μB": 0, "highest_filled_orbital": {"eV": -0.34, "percent_on_the_guest": 0}, "lowest_empty_orbital": {"eV": 1.3, "percent_on_the_guest": 2}}, "+2": {"nearest_atoms_Å": {"Se": [2.31, 2.31, 2.32], "Bi": [2.73]}, "largest_move_of_a_host_atom_Å": 1.78, "the_cell's_moment_μB": 0, "highest_filled_orbital": {"eV": -0.25, "percent_on_the_guest": 1}, "lowest_empty_orbital": {"eV": 1.34, "percent_on_the_guest": 1}}}}}, "structure": {"host": {"relaxed_in": "r²SCAN+rVV10", "relaxed_by": "our DFT code", "cell": {"a": 4.145, "c": 29.28}, "sites": [["Bi", "6c", 0, 0, 0.3994], ["Se", "3a", 0, 0, 0], ["Se", "6c", 0, 0, 0.2143]], "starting_structure": "a measured one from the Crystallography Open Database"}, "defect_in_r²SCAN+rVV10": {"supercell_vectors_Å": [[-10.362, 3.589, 0.0], [-4.145, -4.786, -9.76], [-6.217, -5.982, 9.76]], "the_16_nearest_atoms_from_the_guest_by_charge_Å": {"+4": [["Se", 0.01, -0.01, 2.27], ["Se", 1.87, 1.08, -0.69], ["Se", -1.88, 1.1, -0.69], ["Se", -0.03, -2.19, -0.69], ["Bi", 2.1, -1.28, -2.52], ["Bi", -0.05, 2.51, -2.48], ["Bi", -2.18, -1.26, -2.52], ["Se", -0.02, 0.01, -4.31], ["Bi", 2.29, -1.27, 3.62], ["Bi", -2.26, -1.28, 3.65], ["Bi", -0.02, 2.6, 3.66], ["Se", -2.07, 3.61, 1.98], ["Se", 2.09, -3.59, 2.0], ["Se", 2.04, 3.62, 2.01], ["Se", 4.16, -0.06, 2.02], ["Se", -2.11, -3.61, 2.0]], "+2": [["Se", 1.86, 1.08, -0.86], ["Se", -1.88, 1.06, -0.85], ["Se", -0.01, -2.16, -0.88], ["Bi", -0.01, 0.02, 2.72], ["Bi", -0.02, 2.42, -3.01], ["Se", 2.43, -1.42, 2.65], ["Se", -2.45, -1.39, 2.65], ["Se", 0.01, 2.83, 2.64], ["Bi", 2.09, -1.24, -3.03], ["Bi", -2.11, -1.2, -3.03], ["Bi", 2.09, -3.62, 0.94], ["Bi", -4.19, -0.03, 0.95], ["Bi", -2.06, 3.66, 0.95], ["Bi", 4.2, -0.04, 0.98], ["Bi", -2.12, -3.63, 0.99], ["Bi", 2.1, 3.64, 0.99]]}}}, "notes": {"on all the methods": ["Charges from +4 to −2 were calculated, in a supercell of 50 atoms whose images lie 11.0 Å apart. There, at one mean-value k-point, away from Γ, VASP relaxed 127 defect structures with PBEsol, and then, with r²SCAN+rVV10, the best at each charge that the defect held. A relaxation stops, often at its first step in the second functional, once it is predicted to gain under 4 meV more in the first or 8 meV in the second (16 after its first step), and that gain is counted. One that runs out of steps may have up to 50 meV left. The size correction (after Kumagai and Oba) uses a static permittivity of 15 to 82 by axis. Of the structures in PBEsol, 72 began from random places, at charges of +4, +3 and +2, and six of these came to no usable end. An earlier best structure at each such charge was also relaxed further in PBEsol, towards a tolerance of 0.2 meV. Where PBEsol left other forms near the best there, the lowest few were relaxed in r²SCAN+rVV10 too. Last, seven in PBEsol began from the best structure of a nearby charge. That stage found no clearly lower state that is counted.", "Only its likeliest places and some random ones were calculated, so a lower one may have been missed.", "A guest that takes a host atom's site, and leaves that atom between the others, can count as this defect too, but the search often misses such forms. The values aren't compared with those of the two as separate defects, which may cost less.", "Only the nearest neighbours are listed, so longer bonds may be left out.", "Every value leaves out spin–orbit coupling, which in r²SCAN+rVV10 narrows the host's gap by 0.55 eV (91%).", "The host was relaxed with its symmetry kept. On a coarser k-mesh that both codes took, VASP's gap with the supercell's PAW files differs from our DFT code's in HSE06 by +0.001 eV (+0.1%), and in DD-RSH-CAM by +0.022 eV (+3.0%).", "DD-RSH-CAM's share of exact exchange comes from the electronic permittivity in r²SCAN, and wasn't made self-consistent. Fitted to the screening in the random-phase approximation on r²SCAN's bands, its inverse range is 1.19 Å⁻¹.", "Spin–orbit coupling closes the host's gap in r²SCAN, or nearly does, and may invert its bands, so that gap's change may understate how far the edges move.", "The search can still miss a lower structure. In 91 settled defects of a random sample, twelve further random starting structures at each charge that they held lowered the least energy at some Fermi level by over 0.1 eV in 11, in r²SCAN's first supercell. The median of those falls was 0.4 eV (17% of the gap), and the largest 1.9 eV. Counting unstable charges too, 27 of 424 states fell by over 0.1 eV. This record's search had one more round than was tested there, and how often that still misses a structure wasn't measured.", "To scale any error here, 0.1 eV is 12% of this crystal's gap in HSE06. The tests and other runs of ours that the methods' notes cite mostly used earlier builds of the programs."], "on r²SCAN+rVV10": ["Aligned by the mean electrostatic potential, HSE06's valence-band top lies 0.17 eV below r²SCAN+rVV10's, and its conduction-band bottom 0.05 eV above r²SCAN+rVV10's, whose gap is 0.59 eV with the supercell's settings. Unless it is said below, a deep level stays put while those edges move, so its depth changes by that edge's shift.", "With r²SCAN+rVV10, VASP also relaxed the states that are stable or nearly so in a larger supercell, of 95 atoms whose images lie 14.3 Å apart, and corrected them likewise. That changed their energies by +0.26 eV at +4, −0.04 eV at +3 and +0.04 eV at +2. In that cell they and the perfect crystal were last relaxed with four k-points in place of one, which by itself changed their energies by up to 0.07 eV, except that a state with a trapped or a widely spread carrier kept one, and takes that change from a state without it. The results include those changes, while the structures are the first cell's. Any other charge takes the change of the nearest one that was repeated. Counting from the valence-band top, the first cell alone gave (+4/+2) at 0.66 eV; (+2/+1) shallow, under 0.01 eV from the conduction-band bottom by a hydrogen-like model; (+1/0) shallow, under 0.01 eV from the conduction-band bottom by a hydrogen-like model. A still larger cell might move (+4/+2) and the formation energy by up to as much again, either way.", "The level (+4/+2) takes more than one electron at once (negative U), and there the charge +3 lies 0.24 eV higher by a hydrogen-like estimate. The level (+2/+1) is shallow: no deeper state of its electron was found by a search that began in PBEsol, and a hydrogen-like model with a calculated band mass of 0.17 free-electron masses binds it by under 0.01 eV. The level (+1/0) is shallow: no deeper state of its electron was found by a search that began in PBEsol, and a hydrogen-like model with a calculated band mass of 0.17 free-electron masses binds it by under 0.01 eV.", "At a charge of +2, it has 3 Se at 2.32 Å and 1 Bi at 2.72 Å, and one Bi atom has moved 1.8 Å away from it. At a charge of +4, it has 4 Se at 2.27 to 2.29 Å.", "From its element at 0 K, whatever else that would form, it costs 0.19 eV less.", "With the Fermi level at the valence-band top, the formation energy is 3.56 eV at a charge of −1 and 4.72 eV at −2. By these runs those charges are never stable, and in a larger cell the defect may not keep them.", "With the Fermi level less than 0.32 eV above the valence-band top its energy is below zero, so it would form until it had pushed the Fermi level back.", "The chemical potentials rest on energies at 0 K in r²SCAN+rVV10, by our DFT code, of the elements, the host and any competing phases, each relaxed within its symmetry and searched for lower magnetic states in small cells. Those phases were picked from lists of known and predicted crystals by earlier calculations and learned potentials' estimates, so one may have been missed. Unmeasured cells that seem to be only the host with a little of the guest weren't counted.", "The potentials depend on a compound of which our lists have no measured structure. If it isn't really so stable, the defect would usually cost less."], "on HSE06": ["Our DFT code then relaxed the perfect cell and eight of the defect's structures in HSE06, on the same lattice but without dispersion forces. The perfect cell's atoms moved by up to 0.03 Å, which gained 0.04 eV, and the defect's structures were given the same moves beforehand. The valence-band top and the gap of 0.84 eV are HSE06's by our DFT code for the crystal's own cell, whose atoms were relaxed likewise, but on a k-mesh and with its symmetry kept. That widened the gap by 0.03 eV.", "At each structure's end our DFT code searched for a lower electronic state, with the net spin free. The atoms were held in that search, so it can miss a state that is lower only once they have moved. For the states that count it found none more than 0.03 eV lower.", "With r²SCAN+rVV10, VASP also relaxed the states that are stable or nearly so in a larger supercell, of 95 atoms whose images lie 14.3 Å apart, and corrected them likewise. That changed their energies by +0.26 eV at +4, −0.04 eV at +3 and +0.04 eV at +2. In that cell they and the perfect crystal were last relaxed with four k-points in place of one, which by itself changed their energies by up to 0.07 eV, except that a state with a trapped or a widely spread carrier kept one, and takes that change from a state without it. HSE06 wasn't run in that cell, and its energies at those charges are given the same changes. A still larger cell might move a level by up to as much again, either way. Any other charge takes the change of the nearest one that was repeated.", "As the Fermi level rises through the gap, the defect's charge goes from +4 to +2, then +1, then 0. (+4/+2) lies 0.67 eV above the valence-band top and 0.17 eV below the conduction-band bottom. It takes more than one electron at once (negative U), and there the charge +3 lies 0.15 eV higher by a hydrogen-like estimate. (+2/+1) is shallow: no deeper state of its electron was found, and a hydrogen-like model with a calculated band mass of 0.17 free-electron masses binds it by under 0.01 eV. (+1/0) is shallow: no deeper state of its electron was found, and a hydrogen-like model with a calculated band mass of 0.17 free-electron masses binds it by under 0.01 eV. No negative state was found to be stable in the gap (though the crossing (+2/−1) lies only 0.48 eV inside the conduction band).", "Counting from the valence-band top, the study from r²SCAN+rVV10's energies, in HSE06's gap of 0.81 eV on r²SCAN's structure, has (+4/+2) at 0.55 eV; (+2/+1) shallow, under 0.01 eV from the conduction-band bottom by a hydrogen-like model; (+1/0) shallow, under 0.01 eV from the conduction-band bottom by a hydrogen-like model.", "At a charge of +2, it has 3 Se at 2.31 Å and 1 Bi at 2.71 Å, and one Bi atom has moved 1.8 Å away from it. At a charge of +4, it has 4 Se at 2.25 to 2.28 Å.", "In HSE06 some of the charge is in a band at a charge of +3, so that state is left out.", "The defect's own relaxation in HSE06 gained 0.03 eV at +4, 0.01 eV at +2, 0.03 eV at +1, 0.04 eV at 0, 0.04 eV at −1 and 0.06 eV at −2.", "These further numbers aren't settled. Another state at a charge of +1 isn't counted, since some of the charge is in a band. If it is counted, then by HSE06's own states, at +4, +3, +2, +1, 0, −1 and −2, (+2/+1) lies 0.45 eV inside the conduction band. The energy of so spread an electron depends on the cell. At its one k-point, the perfect crystal's lowest empty level lies 0.55 eV above the conduction-band bottom, and the electron gains up to 0.09 eV by exchange with itself.", "A shallow level's depth isn't the hybrid's own, since the model takes the mass and permittivity that the study in r²SCAN used."], "on DD-RSH-CAM": ["Our DFT code then relaxed the perfect cell and eight of the defect's structures in DD-RSH-CAM, on the same lattice but without dispersion forces. The perfect cell's atoms moved by up to 0.01 Å, which gained 0.01 eV, and the defect's structures were given the same moves beforehand. The valence-band top and the gap of 0.75 eV are DD-RSH-CAM's by our DFT code for the crystal's own cell, whose atoms were relaxed likewise, but on a k-mesh and with its symmetry kept. That widened the gap by 0.02 eV. DD-RSH-CAM's share of exact exchange falls from 100% at short range to 6% at long range, which is the inverse of the crystal's electronic permittivity, and is half way between at 0.4 Å.", "At each structure's end our DFT code searched for a lower electronic state, with the net spin free. The atoms were held in that search, so it can miss a state that is lower only once they have moved. For the states that count it found none more than 0.03 eV lower.", "With r²SCAN+rVV10, VASP also relaxed the states that are stable or nearly so in a larger supercell, of 95 atoms whose images lie 14.3 Å apart, and corrected them likewise. That changed their energies by +0.26 eV at +4, −0.04 eV at +3 and +0.04 eV at +2. In that cell they and the perfect crystal were last relaxed with four k-points in place of one, which by itself changed their energies by up to 0.07 eV, except that a state with a trapped or a widely spread carrier kept one, and takes that change from a state without it. DD-RSH-CAM wasn't run in that cell, and its energies at those charges are given the same changes. A still larger cell might move a level by up to as much again, either way. Any other charge takes the change of the nearest one that was repeated.", "As the Fermi level rises through the gap, the defect's charge goes from +4 to +2, then +1, then 0. (+4/+2) lies 0.57 eV above the valence-band top and 0.18 eV below the conduction-band bottom. It takes more than one electron at once (negative U), and there the charge +3 lies 0.16 eV higher by a hydrogen-like estimate. (+2/+1) is shallow: no deeper state of its electron was found, and a hydrogen-like model with a calculated band mass of 0.17 free-electron masses binds it by under 0.01 eV. (+1/0) is shallow: no deeper state of its electron was found, and a hydrogen-like model with a calculated band mass of 0.17 free-electron masses binds it by under 0.01 eV. No negative state was found to be stable in the gap (though the crossing (+2/−1) lies only 0.46 eV inside the conduction band).", "Counting from the valence-band top, the study from r²SCAN+rVV10's energies, in HSE06's gap of 0.8 eV, has (+4/+2) at 0.55 eV; (+2/+1) shallow, under 0.01 eV from the conduction-band bottom by a hydrogen-like model; (+1/0) shallow, under 0.01 eV from the conduction-band bottom by a hydrogen-like model. That puts (+4/+2) 0.26 eV below HSE06's conduction-band bottom.", "At a charge of +2, it has 3 Se at 2.31 Å and 1 Bi at 2.73 Å, and one Bi atom has moved 1.8 Å away from it. At a charge of +4, it has 4 Se at 2.26 to 2.29 Å.", "The defect's own relaxation in DD-RSH-CAM gained 0.02 eV at +4, 0.02 eV at +3, 0.01 eV at +2, 0.02 eV at +1, 0.02 eV at 0, 0.02 eV at −1 and 0.03 eV at −2.", "These further numbers aren't settled. Another state at a charge of +1 isn't counted, since some of the charge is in a band. If it is counted, then by DD-RSH-CAM's own states, at +4, +3, +2, +1, 0, −1 and −2, (+2/+1) lies 0.42 eV inside the conduction band. The energy of so spread an electron depends on the cell. At its one k-point, the perfect crystal's lowest empty level lies 0.55 eV above the conduction-band bottom, and the electron gains up to 0.11 eV by exchange with itself.", "A shallow level's depth isn't the hybrid's own, since the model takes the mass and permittivity that the study in r²SCAN used."]}, "run_times": ["HSE06 single point, with a search for lower states, in our DFT code (50 atoms): 181 s on 8 vCPUs (AMD EPYC).", "HSE06 relaxation, with a search for lower states, in our DFT code, 9 runs (50 to 51 atoms): 203 to 1,528 s each on 8 vCPUs (AMD EPYC, Intel Xeon).", "HSE06 band edges of the host in our DFT code (5 atoms): 5 s on 16 vCPUs (AMD EPYC).", "HSE06 relaxation of the host's own cell in our DFT code (5 atoms): 45 s on 8 vCPUs (Intel Xeon).", "HSE06 band edges of the host in our DFT code (5 atoms): 14 s on 8 vCPUs (AMD EPYC).", "DD-RSH-CAM single point, with a search for lower states, in our DFT code (50 atoms): 342 s on 8 vCPUs (AMD EPYC).", "DD-RSH-CAM relaxation, with a search for lower states, in our DFT code, 9 runs (50 to 51 atoms): 187 to 1,517 s each on 8 vCPUs (AMD EPYC, Intel Xeon).", "DD-RSH-CAM band edges of the host in our DFT code, 2 runs (5 atoms): 8 to 17 s each on 16 vCPUs (AMD EPYC, Intel Xeon).", "DD-RSH-CAM relaxation of the host's own cell in our DFT code (5 atoms): 32 s on 8 vCPUs (AMD EPYC).", "HSE06 single point of a reference in our DFT code (2 atoms): 7 s on 8 vCPUs (AMD EPYC).", "r²SCAN+rVV10 single point, with a search for lower states, in our DFT code, 3 runs (50 to 51 atoms): 78 to 154 s each on 8 vCPUs (AMD EPYC, Intel Xeon).", "r²SCAN+rVV10 single point of a reference in our DFT code (2 atoms): 3 s on 8 vCPUs (AMD EPYC)."]}